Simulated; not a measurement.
{"formula": "Ca4MgAu", "space_group": "F-43m", "property": "pair of antisites", "of": {"defect": "Ca and Mg on each other's sites", "charge": 0}, "method": {"name": "r²SCAN supercell, relaxed in a fixed cell", "program": "dft", "known_error": "It wasn't checked against measurement; in our tests larger cells changed it by up to 0.52 eV, and may change it by more where the two atoms aren't neighbours or leave their sites."}, "notes": ["Two nearby atoms of unlike elements, from among Au, Ca and Mg, were exchanged in a supercell of 48 atoms that repeats every 10.3 Å, and all atoms were relaxed in the fixed cell.", "An element's sites are numbered in the order in which the structure lists them.", "The values leave out spin–orbit coupling."], "structure": {"cell": {"a": 14.633}, "sites": [["Ca", "16e", 0.0969, 0.0969, 0.0969], ["Ca", "24f", 0.3094, 0, 0], ["Ca", "24g", 0.5556, 0.25, 0.25], ["Mg", "16e", 0.3273, 0.3273, 0.3273], ["Au", "16e", 0.8902, 0.8902, 0.8902]], "relaxed_in": "r²SCAN", "starting_structure": "a calculated one from the Materials Cloud three-dimensional crystals database, as copied in the data set Massive Atomic Diversity"}, "values": {"energy_to_exchange_two_nearby_atoms_eV": 0.48}, "ground_state": {"method": "r²SCAN", "program": "dft", "energy_above_hull_meV_per_atom": 0, "magnetic_order": "none"}, "notes_on_the_results": {"notes": ["The cheapest pair that stays exchanged is Ca2–Mg (3.58 Å), whose exchange takes 0.48 eV.", "The mean distance to the atoms that were nearest to each site goes from 3.80 to 3.79 Å with Mg on Ca2's site (11 Ca, 1 Mg and 2 Au, which end at 3.37 to 4.07 Å) and from 3.39 to 3.48 Å with Ca on Mg's site (4 Mg and 2 Ca, which end at 3.28 to 3.68 Å). Those atoms are each site's nearest before the swap, and needn't be so afterwards.", "One Ca lies 8.9 Å away, about as far as the supercell reaches, yet its bond to one Au, which is 5.3 Å from the defect, goes from 3.70 to 3.57 Å. So the distortion may be that of the defect and its copies together, and a lone one's may differ. A learned potential (PET-OMat) gave DFT its first guesses, and found no other low minimum by pushing the atoms around this pair, leaving aside any in which it goes back. Also relaxed: Ca3–Mg (3.70 Å), 0.18 eV higher; Ca1–Mg (3.72 Å), 0.21 eV higher; Au–Mg (5.30 Å), 0.73 eV higher; Au–Ca2 (6.05 Å), 1.84 eV higher; Au–Ca2 (3.70 Å), 2.04 eV higher; Au–Ca1 (5.24 Å), 2.12 eV higher; Au–Ca3 (5.69 Å), 2.19 eV higher; another Au–Ca3 (5.69 Å), 2.19 eV higher. Part of that comparison is only on the relaxation's coarser k-points. Au–Ca3 (3.01 Å) and Au–Ca1 (3.04 Å) don't count, since on relaxing one of the two atoms goes back to its own site. Au–Ca2 (6.05 Å), which is much dearer, fails a check, so its own energy is unsure. One Ca lies 7.5 Å away, about as far as the supercell reaches, yet its bond to one Au, which is 4.5 Å from the defect, goes from 3.01 to 3.46 Å. So the distortion may be that of the defect and its copies together, and a lone one's may differ. A further pair was relaxed only with that potential, which can't rule out another Au–Ca2 (6.05 Å)."]}, "run_times": {"this_property": ["The learned potential PET-OMat, relaxations of a supercell with an antisite pair, 2 runs (48 atoms): 41 s (7 defect positions) and 59 s (5 defect positions) on 16 vCPUs (Intel Xeon).", "r²SCAN relaxation in a fixed cell, 14 runs (48 atoms, 16 k-points): from 53 s (4 steps) to 4.8 min (16 steps) on 16 vCPUs, summing to 31 min.", "r²SCAN single point, 2 runs (24 atoms): 16 s (32 k-points) and 61 s (6×6×6 k-mesh) on 4 vCPUs.", "r²SCAN single point, 2 runs (48 atoms, 108 k-points): 3.3 to 4.9 min each on 16 vCPUs (Intel Xeon).", "Together these used 11 vCPU-hours.", "Its runs, timed or not, include those on the perfect crystal."]}}